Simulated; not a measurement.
{"formula": "Zn2Ge3O8", "space_group": "C2/m", "property": "Bader charges", "method": {"name": "r²SCAN, with Bader's analysis of the density", "program": "our DFT code", "known_error": "In our tests on over 100 crystals, our DFT code's and VASP's mean charges of an element differed by 0.01 e in the median, and by about 0.3 e at most, in perchlorates, where our DFT code's match a calculation with all the electrons."}, "notes": ["A Bader charge is not an oxidation state: in a salt it's usually smaller, and in an alloy it also counts how the atoms share the space.", "Our own script averages the atoms' charges, and gives any maximum of the density on a bond between two like atoms of a non-metal or metalloid to those atoms.", "The remaining notes are on the crystal's structure and ground state.", "The gap in r²SCAN is typically 20 to 30% too narrow, by our tests."], "caution": "The crystal's structure or ground state is in some doubt; see the notes after the results.", "structure": {"cell": {"a": 9.794, "b": 5.693, "c": 4.926, "beta": 101.47}, "sites": [["Zn", "4i", 0.2929, 0, 0.9027], ["Ge", "2a", 0, 0, 0], ["Ge", "4h", 0, 0.2578, 0.5], ["O", "4i", 0.0993, 0, 0.3664], ["O", "4i", 0.3944, 0, 0.6006], ["O", "8j", 0.1137, 0.2261, 0.8645]], "relaxed_in": "r²SCAN", "starting_structure": "a calculated one from the Alexandria database"}, "values": {"mean_charges_e": {"Zn": 1.39, "Ge": 2.52, "O": -1.29}, "mean_basin_volumes_Å3": {"Zn": 9.9, "Ge": 6.1, "O": 12.1}}, "ground_state": {"method": "r²SCAN", "program": "our DFT code", "energy_above_hull_meV_per_atom": 34, "magnetic_order": "none"}, "notes_on_the_results": {"notes": ["The remaining notes are on the crystal's structure and ground state.", "Another structure of this formula, one from the Materials Project in space group P4_332, lies 28 meV per atom below the crystal."]}, "run_times": {"this_property": ["Our DFT code, r²SCAN single point with Bader charges (13 atoms, 288 k-points): 26 s on 4 vCPUs (AMD EPYC)."]}}